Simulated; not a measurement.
{"formula": "Ba2SrReO6", "space_group": "R-3", "property": "effective masses", "method": {"name": "r²SCAN without spin–orbit coupling or phonons, as the bare bands' conductivity masses, averaged over each edge's carriers at 300 K", "program": "The DFT code and BoltzTraP2 26.3.1", "known_error": "We have no test on magnets, whose masses depend strongly on the functional."}, "notes": ["A carrier's mass is the harmonic mean over directions.", "The distance to the next band is the least at one k-point, among the states within 0.1 eV of the edge.", "A density-of-states mass is that of one band with both spins which would hold as many carriers.", "The moments are held in their order, which a real crystal may have lost at 300 K. Another order, even of nearly the same energy, can halve or double a heavy mass.", "Coordinates of k are in the reciprocal axes of the conventional cell.", "The remaining notes are on the crystal's structure and ground state.", "The ground state's two gaps alone don't show whether spin–orbit coupling has inverted the bands.", "The magnetic orders were compared without spin–orbit coupling, which is strong on Re, and can change which is lowest.", "r²SCAN can choose the wrong magnetic order, or give one to a crystal that really has none."], "caution": "Some of these results are doubtful; see the notes after them.", "structure": {"cell": {"a": 6.116, "c": 14.533}, "sites": [["Ba", "6c", 0, 0, 0.2523], ["Sr", "3a", 0, 0, 0], ["Re", "3b", 0, 0, 0.5], ["O", "18f", 0.0415, 0.4635, 0.2414]], "relaxed_in": "r²SCAN", "starting_structure": "a calculated one from the Open Quantum Materials Database"}, "values": {"electron_mass_mₑ": 2.5, "electron_masses_by_direction_mₑ": {"in the ab plane": 4.0, "along c": 1.4}, "electron_density_of_states_mass_mₑ": 4.1, "effective_density_of_conduction_states_at_300_K_per_cm3": 2.1e+20, "conduction_bottom_at": "near k = (0.09, 0.09, 0.07)", "distance_to_the_next_conduction_band_of_its_spin_eV": 0.0, "distance_to_the_conduction_bottom_of_the_other_spin_eV": 0.11, "hole_mass_mₑ": 2.8, "hole_masses_by_direction_mₑ": {"in the ab plane": 3.0, "along c": 2.4}, "hole_density_of_states_mass_mₑ": 8.0, "effective_density_of_valence_states_at_300_K_per_cm3": 5.6e+20, "valence_top_at": "near k = (0.5, 0, 0.17)", "distance_to_the_next_valence_band_of_its_spin_eV": 2.58, "distance_to_the_valence_top_of_the_other_spin_eV": 2.58}, "ground_state": {"method": "r²SCAN", "program": "dft", "energy_above_hull_meV_per_atom": 0, "magnetic_order": "ferromagnetic"}, "notes_on_the_results": {"notes": ["Spin–orbit coupling, which is left out, takes much of r²SCAN's gap, so the real masses may be far from these, and even several times lighter.", "HSE06 puts the conduction bottom near k = (0.07, 0.18, 0.27), so the electrons' masses may differ from these.", "HSE06 puts the valence top at zone-boundary point k = (0.5, 0, 0.5), so the holes' masses may differ from these.", "The gap of these bands, 0.15 eV, is well under HSE06's, 1.30, but HSE06 can overstate the gaps of such compounds, so either may be the nearer.", "The real crystal may be a metal, without these band edges.", "The remaining notes are on the crystal's structure and ground state.", "Without a U, the gap in r²SCAN of a compound with moments on an open d shell can be several times too narrow."]}, "run_times": {"this_property": ["r²SCAN single point with band energies, 6 runs (10 atoms, 8×8×8 k-mesh, spin-polarised): from 13 s (bands at 2 k-points) to 33 s (bands at 320 k-points) on 16 vCPUs (Intel Xeon), summing to 2.7 min.", "BoltzTraP2, band interpolation and Boltzmann transport (10 atoms, 5 bands, 567 irreducible k-points): 7 s on 4 vCPUs (AMD EPYC).", "Together these used 44 vCPU-minutes."]}}